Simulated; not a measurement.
{"formula": "Cs6Br3ClF2", "space_group": "C2/m", "property": "band gap", "method": {"name": "HSE06, without phonons or spin–orbit coupling, but for the values that name the coupling", "program": "dft"}, "notes": ["The change that spin–orbit coupling makes to the gap is from HSE06 made self-consistent with it."], "values": {"band_gap_eV": 5.6, "gap_type": "direct", "valence_top_at": "Γ", "conduction_bottom_at": "Γ", "least_direct_gap_eV": 5.6, "band_gap_with_spin_orbit_eV": 5.45, "least_direct_gap_with_spin_orbit_eV": 5.45}, "structure": {"cell": {"a": 8.167, "b": 14.095, "c": 8.357, "beta": 109.08}, "sites": [["Cs", "4i", 0.2075, 0, 0.7041], ["Cs", "8j", 0.2507, 0.3192, 0.7127], ["Br", "2a", 0, 0, 0], ["Br", "4g", 0, 0.3454, 0], ["Cl", "2d", 0, 0.5, 0.5], ["F", "4h", 0, 0.1694, 0.5]], "relaxed_in": "r²SCAN+rVV10", "starting_structure": "a calculated one from the Alexandria database"}, "ground_state": {"method": "r²SCAN+rVV10", "program": "dft", "energy_above_hull_meV_per_atom": 67, "band_gap_eV": 4.9, "magnetic_order": "none"}, "notes_on_the_results": {"on_the_method": {"known_error": "In our tests on ten ionic halides to which it gave 4 to 6 eV, HSE06 was 1.1 to 2.6 eV narrower than the measured band gap."}}, "run_times": {"this_property": ["HSE06 single point with band energies, 2 runs (12 atoms): 20 s (18 k-points, bands at 5 k-points) and 29 s (8 k-points, bands at 4 k-points) on 16 vCPUs (Intel Xeon).", "r²SCAN+SOC single point with band energies (12 atoms, 16 k-points, with a search for the band edges over many further k-points): 12 s on 16 vCPUs (AMD EPYC).", "HSE06+SOC single point (12 atoms, 8 k-points): 43 s on 16 vCPUs (Intel Xeon).", "r²SCAN single point, 2 runs (12 atoms): 11 s (3×3×3 k-mesh) and 29 s (100 k-points) on 4 vCPUs (Intel Xeon).", "r²SCAN single point with band energies (12 atoms, 3×3×3 k-mesh, bands at 75 k-points): 13 s on 16 vCPUs (Intel Xeon).", "r²SCAN single point with band energies (12 atoms, 3×3×3 k-mesh, bands at 5 k-points): 13 s on 4 vCPUs (Intel Xeon).", "Together these used 35 vCPU-minutes."]}}